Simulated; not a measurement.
{"formula": "U2VS6", "space_group": "P2_1/c", "property": "orbital make-up of the electronic states", "method": {"name": "r²SCAN, with Löwdin's projections of the states", "program": "our DFT code", "known_error": "In our tests on 61 crystals, our DFT code and VASP agreed within 0.05 eV on a centre and 1 point on a share nine times in ten, but another choice of orbitals often changes a share by 10 to 60% of itself, and typically moves a centre by 0.1 eV, or by 0.3 for an early metal's d and 0.7 for a metal's p."}, "notes": ["Our DFT code projects the states on free atoms' orbitals, made orthogonal by Löwdin's method, and our own script averages over energy, so counts and shares are approximate.", "A shell's centre is the mean energy of the middle 80% of its filled states, over all its element's atoms, and its marks are the means around their 10% and 90% points. Its count includes its share of the bonds, so a formally empty shell has one too.", "Energies are from the Fermi level, and states are counted down to −12 eV, or −17 for U 6d, V 3d and S 3p. A shell may have gaps between its marks, so its centre is a mean and needn't be a level. Weight in a distant band can pull a mark far out, and the centre too.", "In reality the 5f states of U are much changed by spin–orbit coupling and by correlation, which are left out, so their figures are only a rough guide.", "Densities of states are of both spins, and are converged to about 5%, except beside narrow peaks and in dips. Those at the Fermi level are averaged over about 0.1 eV, so beside a steep edge they take in its tail.", "The rest of the states lies in shells that aren't named, such as most elements' outer s, or in no orbital, as between the atoms. Most metals' empty p shells aren't projected on, so their neighbours' counts and shares take in part of that weight.", "The d shell of U is wide enough to take in part of the neighbours' states, so its weight in the filled states and at the Fermi level can be too high.", "The remaining notes are on the crystal's structure and ground state.", "A partly filled 5f shell has several states in r²SCAN, and a calculation can end in one that is up to 0.1 eV per atom above the lowest, with another gap and another ranking of the magnetic orders.", "The ground state's moments on uranium are the spins alone, without the orbital moments that spin–orbit coupling brings. The real moments on uranium, and their order, may be quite different, or they may vanish.", "r²SCAN puts the filled 5f levels of uranium too high and the empty ones too low, which can close a gap, and then makes its magnetic order unreliable.", "Without a U, r²SCAN can turn an insulating sulfide or selenide with moments into a metal, as r²SCAN did GaV₄S₈ in our tests, though most such metals had no gap in HSE06 either.", "r²SCAN can give a metal moments that are too large, or that the real one lacks, and can choose the wrong order."], "values": {"filled_shells": {"U 6d": {"electrons_per_atom": 2.4, "centre_eV": null, "lower_mark_eV": null, "upper_mark_eV": -1.9}, "U 5f": {"electrons_per_atom": 2.9, "centre_eV": -0.95, "lower_mark_eV": -3.0, "upper_mark_eV": -0.1}, "V 3d": {"electrons_per_atom": 3.7, "centre_eV": -2.35, "lower_mark_eV": -5.8, "upper_mark_eV": -0.2}, "S 3p": {"electrons_per_atom": 4.4, "centre_eV": -2.98, "lower_mark_eV": -4.8, "upper_mark_eV": -1.2}}, "states_at_the_fermi_level_per_eV_per_atom": 0.48, "mean_states_per_eV_per_atom_in_ranges_from_the_fermi_level": {"−1.5 to 0 eV": 0.74, "−0.3 to 0 eV": 0.84, "0 to 0.3 eV": 0.39, "0 to 1.5 eV": 0.87}, "shares_at_the_fermi_level_percent": {"U 5f": 58, "V 3d": 22, "S 3p": 15, "U 6d": 2, "the rest": 2}, "states_at_the_fermi_level_per_eV_per_atom_of_its_element": {"U 6d": 0.051, "U 5f": 1.25, "V 3d": 0.96, "S 3p": 0.11}}, "structure": {"cell": {"a": 6.067, "b": 6.977, "c": 10.497, "beta": 123.98}, "sites": [["U", "4e", 0.306, 0.1197, 0.7565], ["V", "2a", 0, 0, 0], ["S", "4e", 0.1178, 0.0359, 0.2548], ["S", "4e", 0.2124, 0.6931, 0.0608], ["S", "4e", 0.3906, 0.1743, 0.0594]], "relaxed_in": "r²SCAN", "starting_structure": "a calculated one from the Alexandria database"}, "ground_state": {"method": "r²SCAN", "program": "our DFT code", "energy_above_hull_meV_per_atom": 48, "magnetic_order": "ferromagnetic"}, "notes_on_the_results": {"notes": ["Part of U 6d lies far down, among the s bands, which pull its lower mark down to −12.7 eV, and can pull its centre too, which comes out at −5.26 eV, so neither is given as a value.", "Within 1.5 eV of the Fermi level the density of states, per eV and atom and averaged over about 0.1 eV, is highest (2.14) at the upper end of that range. Within 1.5 eV of the Fermi level it is lowest (0.32) at −0.75 eV.", "The remaining notes are on the crystal's structure and ground state.", "Spin–orbit coupling takes the ground state's density of states at the Fermi level from 0.48 to 0.61 per eV per atom."]}, "run_times": {"this_property": ["Our DFT code, r²SCAN single point with density of states (18 atoms, 120 k-points, 880-point k-mesh for the density of states, spin-polarised): 5.7 min on 16 vCPUs (Intel Xeon)."]}}